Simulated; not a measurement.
{"formula": "Ga2Sn2S5", "space_group": "Pna2_1", "property": "relaxed structure and ground state", "method": {"name": "rVV10", "program": "VASP 6.6.1", "in_general": "The crystal is relaxed with density functional theory in VASP, a plane-wave PAW code, using rVV10, a nonlocal van der Waals functional, with spin. DFT starts from a learned potential's guess (PET-MAD or PET-OMat) where that lies near the starting structure, and from the starting structure too where the guess goes far. A few collinear magnetic orders are tried wherever a moment survives, and the relaxation keeps the starting symmetry unless such an order lowers it. All this is at 0 K, for perfectly ordered crystals, without zero-point energy, spin–orbit coupling or a Hubbard U. VASP gives the energies, forces and stresses, and our own optimiser moves the atoms and the cell, with the stress corrected for the finite cutoff."}, "values": {"volume_Å3_per_atom": 24.42, "density_g_per_cm3": 4.06, "formation_energy_eV_per_atom": -0.648, "band_gap_eV": 1.59, "least_direct_gap_eV": 1.63, "magnetic_order": "none"}, "structure": {"cell": {"a": 12.642, "b": 6.317, "c": 11.009}, "sites": [["Ga", "4a", 0.1818, 0.1446, 0], ["Ga", "4a", 0.2335, 0.636, 0.1696], ["Sn", "4a", 0.021, 0.4468, 0.5273], ["Sn", "4a", 0.0455, 0.049, 0.3042], ["S", "4a", 0.0049, 0.1353, 0.0603], ["S", "4a", 0.0616, 0.6354, 0.2491], ["S", "4a", 0.1715, 0.9582, 0.8177], ["S", "4a", 0.2125, 0.4876, 0.6489], ["S", "4a", 0.228, 0.4922, 0.9775]], "relaxed_in": "rVV10", "starting_structure": "a measured one from the Crystallography Open Database", "before_relaxation": {"space_group": "Pna2_1", "cell": {"a": 12.41, "b": 6.22, "c": 10.88}, "sites": [["Ga", "4a", 0.1804, 0.145, 0], ["Ga", "4a", 0.2321, 0.6374, 0.1695], ["Sn", "4a", 0.0212, 0.4455, 0.527], ["Sn", "4a", 0.0452, 0.0508, 0.3004], ["S", "4a", 0.0031, 0.138, 0.0578], ["S", "4a", 0.0595, 0.6377, 0.246], ["S", "4a", 0.1711, 0.964, 0.8156], ["S", "4a", 0.2142, 0.4879, 0.6471], ["S", "4a", 0.2271, 0.4934, 0.9778]]}}, "measured": ["Measured at an unlisted temperature: a = 12.410 Å, b = 6.220 Å and c = 10.880 Å (Acta Crystallographica C 39, 814, 1983; COD 2020143). The relaxed volume is 4.7% larger. In the measured cell, the relaxed fractional coordinates put every atom within 0.04 Å of its measured place."], "notes_on_the_results": {"notes": ["Relaxed Ga₂Sn₂S₅: space group Pna2_1, 36 atoms in the primitive cell, 24.42 Å³ per atom, 4.06 g/cm³", "Neighbours: Ga1 and Ga2 have 4 S at 2.29 to 2.34 Å [GaS₄ tetrahedron, angles 100 to 118°]. Sn1 has 5 S (3 at 2.68 to 2.78 and 2 at 3.22 to 3.33 Å) [1 more S at 3.71 Å]. Sn2 has 4 S at 2.69 to 3.12 Å [SnS₄, all to one side, with angles of 75 to 155°; 2 more S at 3.46 to 3.53 Å]. S1 has 1 Ga at 2.33 Å and 3 Sn (1 at 2.68, 1 at 2.79 and 1 at 3.12 Å). S2 has 1 Ga at 2.34 Å and 3 Sn (1 at 2.69, 1 at 2.71 and 1 at 3.33 Å). S3 and S4 have 2 Ga at 2.32 to 2.34 Å (108 to 109° apart) and 1 Sn at 2.75 to 2.78 Å. S5 has 2 Ga at 2.29 and 2.30 Å (107° apart) and 1 Sn at 3.22 Å. The shortest Sn–Sn distance is 3.53 Å, Ga–Sn 3.62 Å and Ga–Ga 3.68 Å.", "Formation energy: −0.648 eV per atom, from α-Ga (space group Cmce), grey Sn (space group Fd-3m) and orthorhombic S₈ (space group Fddd).", "Magnetism: no moments survive from a start with parallel spins.", "Band gap (rVV10): 1.59 eV, indirect, from a point near k = (0, 0.23, 0) to a point near k = (0.5, 0.35, 0.06). At their nearest, the two edges' k-points lie 0.27 Å⁻¹ apart. The least direct gap is 1.63 eV, at a point near k = (0, 0.3, 0). Here k is in the reciprocal axes of the conventional cell."]}, "run_times": {"this_calculation": ["The learned potential PET-MAD, first guess at the structure, which DFT may not use (36 atoms): 17 s on 4 vCPUs (AMD EPYC).", "VASP, rVV10 single point, 2 runs (36 atoms): 5.1 min (24 k-points) and 6.8 min (8 k-points, spin-polarised, light settings) on 32 vCPUs.", "The learned potential PET-OMat, finite-difference Hessian to precondition DFT's relaxation (36 atoms): 22 s on 4 vCPUs (AMD EPYC).", "VASP, rVV10 relaxation (36 atoms, 8 k-points, 5 steps): 12 min on 32 vCPUs (AMD EPYC).", "VASP, rVV10 single point with band energies (36 atoms, 12 k-points, bands at 128 k-points): 38 min on 32 vCPUs (Intel Xeon).", "Together these used 33 vCPU-hours."]}}